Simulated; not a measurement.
{"formula": "Mg2CdZnSe4", "space_group": "I-42m", "property": "lattice thermal conductivity", "of": {"temperature_K": 300}, "method": {"name": "the phonons' Boltzmann equation with three-phonon, four-phonon and isotope scattering, and wave-like tunnelling between branches, on forces from r²SCAN+rVV10", "program": "The DFT code, phono3py 4.13 and FourPhonon 1.3, with our own scripts for the force constants", "known_error": "In our test of r²SCAN near 300 K on 44 crystals that are bonded in three dimensions, it lay typically 13% above single crystals' measured values and 50% above polycrystals', and one in ten was off by a factor of 2."}, "notes": ["Mg and Cd are ordered here on sites with like surroundings, over which a real sample may mix them at random. The conductivity is the ordered model's. Scattering by disorder is left out, so the disordered alloy's may be several times lower, above all where it mixes unlike masses.", "The conductivity is a mean over directions, for the perfect lattice as it is at 0 K, whether or not that survives to this temperature.", "The force constants were fitted to the forces in 140 randomly displaced supercells, with Born charges found by perturbation theory with r²SCAN.", "The strongest bonds set the cubic forces' share, which says little of a loosely held atom.", "The carriers' medians are weighted by the heat that each mode carries, and that of the free path needn't be the product of the other two. These medians follow whichever modes still carry the heat, so more scattering can raise them.", "Branches are counted from the lowest at each wavevector.", "The phonons' mesh has 1,210 wavevectors, and a listed mode's share of the heat is that of all its equivalent wavevectors together. The modes nearest Γ also stand for the longer waves that the mesh misses, so their shares, and those of the lowest frequencies, depend on the mesh. The four-phonon rates are sampled at random, so the lifetime and share of a mode that is scattered mostly that way can be far off.", "Tunnelling between branches is in the conductivity, and is left out of the shares of the heat and of the medians.", "The grains' walls are taken to scatter every phonon. The values by axis within one grain have the bulk crystal's tunnelling.", "Wavevectors q are in the reciprocal axes of the conventional cell.", "The remaining notes are on the crystal's structure and ground state.", "The gap in r²SCAN+rVV10 is typically 20 to 30% too narrow, by our tests."], "values": {"conductivity_W_per_m_K": 7.1, "conductivity_by_axis_W_per_m_K": {"a": 7.6, "b": 7.6, "c": 6.3}, "isotopically_pure_conductivity_W_per_m_K": 7.4, "conductivity_in_100_nm_grains_W_per_m_K": 3.5, "conductivity_by_axis_within_one_100_nm_grain_W_per_m_K": {"a": 3.8, "b": 3.8, "c": 2.9}, "frequency_below_which_heat_is_carried_in_100_nm_grains_cm-1": {"50%": 47, "90%": 129}, "percent_of_heat_by_the_lowest_three_branches_in_100_nm_grains": 57, "lattice_thermal_diffusivity_mm2_per_s": 4.7, "isochoric_heat_capacity_MJ_per_m3_K": 1.51, "heat_carriers": {"median_free_path_nm": 110, "median_speed_km_per_s": 2.1, "median_lifetime_ps": 52, "percent_of_heat_capacity_that_carries_half_the_heat": 0.9}, "frequency_below_which_heat_is_carried_cm-1": {"50%": 34, "90%": 96}, "percent_of_heat_by_frequency_cm-1": {"0 to 20": 17, "20 to 40": 44, "40 to 60": 17, "60 to 80": 7, "80 to 100": 6, "100 to 120": 3, "120 to 140": 3, "over 140": 4}, "percent_of_heat_by_branch": {"1": 27, "2": 30, "3": 21, "4": 1, "5": 2, "6": 2, "7 to 24": 18}, "modes_that_carry_the_most_heat": [{"branch": 3, "at": "q = (1/11, 0, 1/5)", "equivalent_wavevectors": 8, "frequency_cm-1": 33, "speed_km_per_s": 4.0, "lifetime_ps": 93, "percent_of_heat": 4.6}, {"branch": 2, "at": "q = (1/11, 0, 0)", "equivalent_wavevectors": 4, "frequency_cm-1": 12, "speed_km_per_s": 2.4, "lifetime_ps": 480, "percent_of_heat": 4.4}, {"branch": 1, "at": "q = (1/11, 0, 0)", "equivalent_wavevectors": 4, "frequency_cm-1": 11, "speed_km_per_s": 2.2, "lifetime_ps": 490, "percent_of_heat": 3.9}, {"branch": 3, "at": "q = (1/11, 0, 0)", "equivalent_wavevectors": 4, "frequency_cm-1": 20, "speed_km_per_s": 3.9, "lifetime_ps": 150, "percent_of_heat": 3.8}, {"branch": 3, "at": "q = (1/11, 1/11, 0)", "equivalent_wavevectors": 4, "frequency_cm-1": 31, "speed_km_per_s": 4.1, "lifetime_ps": 96, "percent_of_heat": 2.3}, {"branch": 2, "at": "q = (1/11, 0, 1/5)", "equivalent_wavevectors": 8, "frequency_cm-1": 20, "speed_km_per_s": 2.5, "lifetime_ps": 110, "percent_of_heat": 2.0}, {"branch": 3, "at": "q = (1/11, 1/11, 1/5)", "equivalent_wavevectors": 8, "frequency_cm-1": 42, "speed_km_per_s": 4.0, "lifetime_ps": 46, "percent_of_heat": 2.0}, {"branch": 2, "at": "q = (0, 0, 1/5)", "equivalent_wavevectors": 2, "frequency_cm-1": 13, "speed_km_per_s": 2.3, "lifetime_ps": 340, "percent_of_heat": 1.8}], "heat_capacity_weighted_anharmonic_linewidth_percent_of_frequency": 0.92, "cubic_forces_at_classical_thermal_displacements_percent_of_harmonic": 22, "four_phonon_percent_of_heat_carrying_phonons_scattering": 17, "tunnelling_percent_of_conductivity": 1}, "structure": {"cell": {"a": 5.918, "c": 11.706}, "sites": [["Mg", "4d", 0, 0.5, 0.25], ["Cd", "2a", 0, 0, 0], ["Zn", "2b", 0, 0, 0.5], ["Se", "8i", 0.2359, 0.2359, 0.3755]], "relaxed_in": "r²SCAN+rVV10", "starting_structure": "a calculated one from the Alexandria database"}, "ground_state": {"method": "r²SCAN+rVV10", "program": "dft", "energy_above_hull_meV_per_atom": 20, "magnetic_order": "none"}, "notes_on_the_results": {"notes": ["The conductivity would be 23% higher without four-phonon scattering, and 2% lower in the relaxation-time approximation.", "Our own correction for the longest sound waves, which phono3py's mesh samples poorly, gives 13% of the conductivity.", "By the fitted force constants, the lowest optical mode at Γ is 63 cm⁻¹, with 46% of its kinetic energy on Cd, 27% on Zn and 27% on Se; and the lowest mode of the waves that double the cell, at q = (1/2, 1/2, 0), is 40 cm⁻¹, moving the atoms mostly perpendicular to c, with 44% of its kinetic energy on Cd, 40% on Se and 16% on Zn.", "A separate calculation of its harmonic spectrum, by frozen waves, found no imaginary mode at its own wavevectors."]}, "run_times": {"this_property": ["Drawing of randomly displaced supercells: 1 s on 4 vCPUs (AMD EPYC).", "r²SCAN+rVV10 single point, 116 runs: from 9 s (24 atoms, 18 k-points) to 35 s (40 atoms, 12 k-points) on 16 vCPUs, summing to 27 min.", "r²SCAN+rVV10 single point, 28 runs (24 atoms): from 17 s (9 k-points) to 49 s (12 k-points) on 4 vCPUs (AMD EPYC), summing to 12 min.", "r²SCAN DFPT permittivity and Born charges with their ground state (8 atoms, 75 k-points, further k-points of its own for the field's response): 45 s on 4 vCPUs (AMD EPYC).", "phono3py and FourPhonon, phonon Boltzmann transport with three-phonon scattering and randomly sampled four-phonon processes, after a fit of force constants to given forces (8 atoms, 1,210 three-phonon q-points): 3.2 min on 16 vCPUs (AMD EPYC).", "Together these used 9.0 vCPU-hours."]}}